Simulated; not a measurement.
{"property": "hyperfine couplings of a paramagnetic defect, as ESR and ENDOR would see them", "host": "3C-SiC", "formula": "SiC", "defect": "P on a site of Si next to a vacancy of Si", "symbol": "P_Si–v_Si", "charge": 0, "spin_S": "3/2", "method": "Every coupling is calculated by DFT, and not measured, in the plane-wave PAW program VASP 6.6.1 (a patched build), with the tensors as in Szász, Hornos, Marsman and Gali (Phys. Rev. B 88, 075202). Each is under its method's name: the screened hybrid HSE06; DD-PBE0, an unscreened hybrid with a share of 1/ε∞ = 0.153 of exact exchange (with ε∞ from r²SCAN in our DFT code); the meta-GGA r²SCAN; or the GGA PBEsol. With less exact exchange a trapped carrier tends to spread further. The cell has 216 sites, on r²SCAN's lattice from our DFT code, with the Γ point alone, a cutoff of 400 eV and the PAW files C, P_GW and Si_GW. The starting structure and the spin came from an earlier search over sites, shapes and spins, in r²SCAN and HSE06 in our DFT code. HSE06 relaxed it at that spin, aiming at forces under 0.05 eV/Å. Each method was then made self-consistent at that one structure and spin, from HSE06's orbitals. The contact term includes VASP's perturbative term for the core's polarisation at C, which VASP finds with a GGA's potential in every method. It leaves out the frozen core's polarisation at P and Si. The calculation is scalar-relativistic, with no spin–orbit coupling, and so has no g shift and no orbital term. It has no vibrations either. Nuclear spins, moments and abundances are from EasySpin's table, after Stone (IAEA INDC(NDS)-0658 and 0650).", "lab_check": "For nuclei other than transition-metal guests' own, the method passed its check against 73 measured couplings of 45 centres: HSE06's median error in a coupling's size was 7%, with 65 within 30%. DD-PBE0's was 7%, r²SCAN's 10% and PBEsol's 19%. HSE06's median error in 16 measured quadrupole couplings' sizes was 8%, and 58 of 71 centres had the point group of their source's model. Signs weren't checked, and many of the measured values were read from abstracts or from others' tables. Another 8 measured centres have no finished calculation.", "known_error": "In tests in HSE06 on a few centres, the largest coupling of the atom with the most spin changed by up to 7% in a cell twice as large (5 centres, in SiC, AlN, Si₃N₄ and HfO₂), by up to 3% with a higher cutoff and finer grids (9 centres), and by under 1% when relaxed further (10). In the first two of those tests, weaker couplings changed by up to 11% and 6%. All of those were at the Γ point. For five more centres in smaller cells of InGaZnO₄, In₂O₃ and ZnO, three of them at a mean-value point, the higher cutoff and finer grids changed none by over 4%. In narrower gaps the spin reaches further, and the errors are larger: for Se⁺ in Si, in PBEsol, 512 sites on a mesh changed the nearest Si's coupling by about 20%, and a weaker one by over a factor of two. Each PAW file was tested on a few small radicals or free ions, against all-electron X2C in PySCF in the same functional, with the coupling's operator by our own code. Each isotope below has VASP's error in a for the worst test with s-like spin, and for the worst with pure p or d spin, whose a comes from polarisation alone, where there was such a test. Those errors are percentages of the all-electron HSE06 value, and a positive one lies on the side away from zero. With p or d spin, much of r²SCAN's and PBEsol's difference from HSE06 in a is this error in the core's treatment, so b and the atoms' spins compare the functionals more fairly. The field gradients weren't tested in that way. Quadrupole couplings of B, Zn, Ga, Ge and In may be somewhat off. Searching 61 defects again, with three times the random moves, found a lower state at 7 of their 183 stable charges (4%).", "definitions": "Couplings are for H = S·A·I, with the state's whole spin S, and include the sign of the isotope's magnetic moment. The isotropic part a is the contact term. The axial part b is half of the dipolar principal value of largest size, so an axial tensor has a + 2b along its axis and a − b across it. At g = 2, 28.0 MHz splits a line by 1 mT. Vzz is the electric field gradient's principal value of largest size, and η is |Vxx − Vyy|/|Vzz|. In the methods other than HSE06, b and Vzz are from the principal values whose axes lie nearest to HSE06's. An atom's spin is the net spin, in electrons, of all the space that is nearer to it than to any other atom, so a vacancy's is shared among its neighbours. The parts by angular momentum are those within its PAW sphere, which misses much of a diffuse orbital and can take in some of a neighbour's. Places are in Å from the defect's middle. They and the axes are in the Cartesian frame of the primitive cell below. A small v is a vacancy.", "notes": ["Another state, with Sz = 1/2, was relaxed too, and in HSE06 lies 0.06 eV above this one. That one has opposed spins, and so is a mixture of spin states, whose own energies usually lie further apart.", "No mesh was run in this host to show the one k-point's error. In most centres in 4H-SiC a mesh moves some shell's coupling by over a tenth in PBEsol, so some here are probably as rough."], "structure_in_HSE06": {"in_words": "One P lies on a 4-fold site of Si, with 4 C at 1.75 to 1.84 Å. A 4-fold site of Si is empty, 3.06 Å from the P.", "atoms_as_element_x_y_z_spin": ["P 1.08 -0.01 -1.08 0.01", "C 0.12 -1.10 -0.12 0.38", "C 2.15 1.06 -0.05 0.00", "C 0.05 1.06 -2.15 0.00", "C 2.16 -1.04 -2.16 0.03", "C 0.11 1.19 2.28 0.66", "C -2.28 1.19 -0.11 0.66", "C -2.29 -1.19 2.29 0.69"]}, "spin_on_all_atoms_by_element": {"HSE06": {"C": 2.87, "P": 0.01, "Si": 0.12}, "DD-PBE0": {"C": 2.84, "P": 0.01, "Si": 0.15}, "r²SCAN": {"C": 2.9, "P": 0.01, "Si": 0.1}, "PBEsol": {"C": 2.78, "P": 0.02, "Si": 0.21}}, "isotopes": {"³¹P": {"I": "1/2", "γ/2π_MHz/T": 17.251, "natural_abundance_percent": 100.0, "tests_on_radicals": {"with s-like spin": {"all_electron_a_in_HSE06_MHz": 1159, "VASP's_error_percent": {"HSE06": 2, "r²SCAN": -4, "PBEsol": 3}}, "with pure p spin": {"all_electron_a_in_HSE06_MHz": 131, "VASP's_error_percent": {"HSE06": 14, "r²SCAN": -21, "PBEsol": 31}}, "VASP's_error_in_b_in_HSE06_percent": -1}}, "¹³C": {"I": "1/2", "γ/2π_MHz/T": 10.708, "natural_abundance_percent": 1.07, "tests_on_radicals": {"with s-like spin": {"all_electron_a_in_HSE06_MHz": 288, "VASP's_error_percent": {"HSE06": 1, "r²SCAN": 9, "PBEsol": 5}}, "with pure p spin": {"all_electron_a_in_HSE06_MHz": 83.2, "VASP's_error_percent": {"HSE06": 5, "r²SCAN": 40, "PBEsol": 19}}, "VASP's_error_in_b_in_HSE06_percent": 3}}, "²⁹Si": {"I": "1/2", "γ/2π_MHz/T": -8.465, "natural_abundance_percent": 4.6832, "tests_on_radicals": {"with s-like spin": {"all_electron_a_in_HSE06_MHz": -416, "VASP's_error_percent": {"HSE06": 1, "r²SCAN": -5, "PBEsol": 2}}, "with pure p spin": {"all_electron_a_in_HSE06_MHz": -145, "VASP's_error_percent": {"HSE06": 3, "r²SCAN": -15, "PBEsol": 8}}, "VASP's_error_in_b_in_HSE06_percent": -1}}}, "about_the_shells": "No symmetry was imposed on the runs. The approximate point group has those of the crystal's operations that keep the nearby atoms within 0.07 Å (0.2 Å in a flexible network, if its bonds match), and the main spins and their couplings within 15%, in HSE06 or on a mesh if one was run. Spins and tensors are averaged over it, since the supercell and its k-point often have less symmetry than the defect. Where they split like nuclei by more than that, the group found is too low. A shell is the nuclei of one element that lie about as far from the defect's middle and whose principal values match within about 5% of the largest, by symmetry or by chance. Its values are their mean, and its place, neighbours and axis are those of one of them. Only the defect's own atoms, those with the most spin and the most strongly coupled are given, and none that lies nearly as close to the defect's image in the next cell. The values are for one frozen structure, whose spin can be gathered on fewer atoms than ESR finds. A real centre that hops or tunnels between like distortions shows their average, and one on another of the host's sites may differ.", "approximate_point_group": "Cs", "shells": [{"nucleus": "³¹P", "count": 1, "role": "the defect's own", "place_Å": "1.08 -0.01 -1.08", "from_the_nearest_atom_with_the_most_spin_Å": 4.91, "neighbours": "4 C at 1.75 to 1.84 Å", "spin_on_each_atom": {"HSE06": 0.008, "DD-PBE0": 0.01, "r²SCAN": 0.007, "PBEsol": 0.016}, "spin_in_its_sphere_in_HSE06": {"s": -0.002, "p": -0.007, "d": 0.013}, "isotropic_a_MHz": {"DD-PBE0": -13.6, "r²SCAN": -13.8}, "axial_b_MHz": {"HSE06": -0.45, "DD-PBE0": -0.39, "r²SCAN": -0.38, "PBEsol": -0.18}, "principal_values_in_HSE06_MHz": [-15.8, -14.7, -14.2], "axis_of_b_in_HSE06": "-0.60 0.52 0.60"}, {"nucleus": "¹³C", "count": 2, "place_Å": "0.11 1.19 2.28", "from_the_nearest_atom_with_the_most_spin_Å": 3.38, "neighbours": "3 Si at 1.83 to 1.84 Å", "spin_on_each_atom": {"HSE06": 0.662, "DD-PBE0": 0.64, "r²SCAN": 0.656, "PBEsol": 0.584}, "spin_in_its_sphere_in_HSE06": {"s": 0.03, "p": 0.328}, "isotropic_a_MHz": {"DD-PBE0": 40.9, "r²SCAN": 58.3}, "core's_part_of_a_in_HSE06_MHz": -21.8, "axial_b_MHz": {"HSE06": 19.0, "DD-PBE0": 18.5, "r²SCAN": 19.4, "PBEsol": 16.5}, "principal_values_in_HSE06_MHz": [82.2, 25.2, 25.2], "axis_of_b_in_HSE06": "0.57 0.58 0.58"}, {"nucleus": "¹³C", "count": 1, "role": "the one with the most spin in HSE06", "place_Å": "-2.29 -1.19 2.29", "neighbours": "3 Si at 1.84 Å", "spin_on_each_atom": {"HSE06": 0.687, "DD-PBE0": 0.664, "r²SCAN": 0.68, "PBEsol": 0.605}, "spin_in_its_sphere_in_HSE06": {"s": 0.029, "p": 0.338}, "isotropic_a_MHz": {"DD-PBE0": 38.4, "r²SCAN": 56.3}, "core's_part_of_a_in_HSE06_MHz": -22.6, "axial_b_MHz": {"HSE06": 19.6, "DD-PBE0": 19.1, "r²SCAN": 20.0, "PBEsol": 17.1}, "principal_values_in_HSE06_MHz": [80.7, 21.8, 21.8], "axis_of_b_in_HSE06": "0.58 0.57 -0.58"}, {"nucleus": "¹³C", "count": 1, "place_Å": "0.12 -1.10 -0.12", "from_the_nearest_atom_with_the_most_spin_Å": 3.4, "neighbours": "1 P at 1.75 Å and 2 Si at 1.86 Å", "spin_on_each_atom": {"HSE06": 0.385, "DD-PBE0": 0.393, "r²SCAN": 0.387, "PBEsol": 0.399}, "spin_in_its_sphere_in_HSE06": {"s": 0.025, "p": 0.2}, "isotropic_a_MHz": {"DD-PBE0": 42.6, "r²SCAN": 50.8}, "core's_part_of_a_in_HSE06_MHz": -13.1, "axial_b_MHz": {"DD-PBE0": 11.8, "r²SCAN": 12.0}, "principal_values_in_HSE06_MHz": [68.2, 33.5], "axis_of_b_in_HSE06": "-0.56 0.61 0.56"}, {"nucleus": "²⁹Si", "count": 2, "place_Å": "1.08 2.18 1.08", "from_the_nearest_atom_with_the_most_spin_Å": 4.91, "neighbours": "4 C at 1.83 to 1.92 Å", "spin_on_each_atom": {"HSE06": 0.007, "DD-PBE0": 0.009, "r²SCAN": 0.005, "PBEsol": 0.013}, "spin_in_its_sphere_in_HSE06": {"s": -0.003, "p": -0.007, "d": 0.01}, "isotropic_a_MHz": {"DD-PBE0": 9.12, "r²SCAN": 9.95}, "axial_b_MHz": {"HSE06": -0.19, "DD-PBE0": -0.2, "r²SCAN": -0.17, "PBEsol": -0.19}, "principal_values_in_HSE06_MHz": [10.5, 9.73]}, {"nucleus": "²⁹Si", "count": 2, "place_Å": "-3.26 -2.17 1.08", "from_the_nearest_atom_with_the_most_spin_Å": 1.84, "neighbours": "4 C at 1.84 to 1.90 Å", "spin_on_each_atom": {"HSE06": 0.009, "DD-PBE0": 0.01, "r²SCAN": 0.006, "PBEsol": 0.014}, "spin_in_its_sphere_in_HSE06": {"s": -0.003, "p": -0.007, "d": 0.011}, "isotropic_a_MHz": {"DD-PBE0": 9.07, "r²SCAN": 9.94}, "axial_b_MHz": {"HSE06": 0.18, "DD-PBE0": 0.15, "r²SCAN": 0.16, "PBEsol": 0.06}, "principal_values_in_HSE06_MHz": [10.4, 9.7], "axis_of_b_in_HSE06": "0.72 0.54 -0.43"}, {"nucleus": "²⁹Si", "count": 1, "place_Å": "-3.27 0.02 3.27", "from_the_nearest_atom_with_the_most_spin_Å": 1.84, "neighbours": "4 C at 1.84 to 1.90 Å", "spin_on_each_atom": {"HSE06": 0.01, "DD-PBE0": 0.011, "r²SCAN": 0.006, "PBEsol": 0.014}, "spin_in_its_sphere_in_HSE06": {"s": -0.003, "p": -0.007, "d": 0.011}, "isotropic_a_MHz": {"DD-PBE0": 9.06, "r²SCAN": 9.87}, "axial_b_MHz": {"HSE06": -0.18, "DD-PBE0": -0.19, "r²SCAN": -0.14, "PBEsol": -0.18}, "principal_values_in_HSE06_MHz": [10.3, 9.97, 9.59]}, {"nucleus": "²⁹Si", "count": 2, "place_Å": "-3.26 0.00 -1.09", "from_the_nearest_atom_with_the_most_spin_Å": 3.72, "neighbours": "4 C at 1.84 to 1.90 Å", "spin_on_each_atom": {"HSE06": 0.008, "DD-PBE0": 0.01, "r²SCAN": 0.005, "PBEsol": 0.013}, "spin_in_its_sphere_in_HSE06": {"s": -0.003, "p": -0.007, "d": 0.01}, "isotropic_a_MHz": {"DD-PBE0": 8.64, "r²SCAN": 9.49}, "axial_b_MHz": {"HSE06": 0.17, "DD-PBE0": 0.15, "r²SCAN": 0.15, "PBEsol": 0.07}, "principal_values_in_HSE06_MHz": [9.91, 9.55, 9.25]}], "zero_field_splitting": {"about": "It's for H = D(Sz² − S(S+1)/3) + E(Sx² − Sy²), and has only the electrons' magnetic dipole interaction, in one spin-polarised determinant. That leaves out spin–orbit coupling, which matters beside heavier atoms, or where two spins share one atom or a diatomic. It isn't corrected for spin contamination, which can change it by tens of per cent. A D or an E under about 150 MHz can be wholly the supercell's, and where E is near D/3, D's sign means little. Unless symmetry makes it zero, a small E beside a large D is rough, and is given only as a bound. It missed its check against 8 measured centres in diamond, SiC and h-BN: HSE06's median error in D's size was 42%, with 6 too large, and PBEsol's was 23%.", "D_MHz": {"HSE06": 591, "DD-PBE0": 510, "r²SCAN": 614, "PBEsol": 366}, "size_of_E_MHz": {"HSE06": 8, "DD-PBE0": 7, "r²SCAN": 9, "PBEsol": 4}, "axis_in_HSE06": "-0.56 0.60 0.56"}, "agreement_between_methods": {"about": "Each is against HSE06. The overlap is 1 − Σ|s − s′|/Σ(|s| + |s′|) over all atoms, and is 1 where their spins are the same. The counts and the mean are over the shells above that have a principal value of 5 MHz or more in HSE06, and the mean is of the changes' sizes, in the principal value whose axis lies nearest to that of HSE06's largest.", "DD-PBE0": {"overlap_of_the_atoms'_spins": 0.98, "shells_with_the_same_sign_of_a": "8 of 8", "same_strongest_shell": true, "mean_change_in_the_largest_principal_value_percent": 8}, "r²SCAN": {"overlap_of_the_atoms'_spins": 0.98, "shells_with_the_same_sign_of_a": "8 of 8", "same_strongest_shell": true, "mean_change_in_the_largest_principal_value_percent": 8}, "PBEsol": {"overlap_of_the_atoms'_spins": 0.92, "shells_with_the_same_sign_of_a": "8 of 8", "same_strongest_shell": true, "mean_change_in_the_largest_principal_value_percent": 22}}, "host_crystal": {"space_group": "F-43m", "primitive_cell_Å": ["2.1783 -2.1783 0.0000", "-2.1783 0.0000 -2.1783", "2.1783 2.1783 0.0000"], "supercell_matrix": [[-3, 0, 3], [-3, 0, -3], [-3, -6, -3]], "nearest_image_Å": 13.1}, "run_times": ["a rough start in PBEsol or PBEsol+U, an HSE06 relaxation, and the couplings in HSE06 and then in the three other methods, in VASP (215 atoms): 7,343 s on 16 vCPUs (AMD EPYC).", "a rough start in PBEsol or PBEsol+U and an HSE06 relaxation of the other state, in VASP (215 atoms): 810 s on 16 vCPUs (Intel Xeon)."]}